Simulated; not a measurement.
{"formula": "HfNi2Si3", "space_group": "I4/mmm", "property": "optical response and colour of a metal", "method": {"name": "r²SCAN", "program": "dft", "known_error": "In our tests on 21 metals, its reflectance near 633 nm missed the measured one by 4 percentage points in the median, but by 19 to 28 in copper, TiN and AuAl₂, and in an earlier test by 38 in VN."}, "notes": ["The spectrum is that of independent particles, without local fields or spin–orbit coupling. The free electrons' damping isn't calculated, but taken as 0.1 eV. The transitions between bands are smeared by 0.1 eV, and their lifetimes, which would smooth peaks and dips, are left out.", "A reflectance is a flat surface's at normal incidence, and the colour is that of its mirror reflection in daylight. They and ε are means over polarisations. The film is free-standing and has that mean ε, and the sunlight is AM1.5G. The sphere is far smaller than the wavelength, and a value for a range is a mean over photon energy. The dip is the lowest clear local minimum from 390 to 750 nm, and its place is only rough.", "The lowest plasmon is taken as the first energy at which ε₁ rises through zero with an ε₂ under 2, or under 5 if that zero is sharp. The strongest peak of energy loss can lie far higher. Over 8 eV ε₁ often grazes zero, so the plasmon can be many eV wide, and another zero could have counted. Its energy hasn't been tested against measurement."], "structure": {"cell": {"a": 3.762, "c": 23.312}, "sites": [["Hf", "4e", 0, 0, 0.1503], ["Ni", "4d", 0, 0.5, 0.25], ["Ni", "4e", 0, 0, 0.3999], ["Si", "4e", 0, 0, 0.3049], ["Si", "8g", 0, 0.5, 0.0505]], "relaxed_in": "r²SCAN", "starting_structure": "a calculated one, made by putting other elements into a structure from the Materials Project or the Crystallography Open Database and relaxing it with the learned potential PET-OMat"}, "values": {"unscreened_plasma_energy_of_free_electrons_eV": 3.78, "least_unscreened_plasma_energy_over_polarisations_eV": 2.39, "polarisation_of_plasmon_and_onset": "across c", "lowest_plasmon_eV": 19.95, "interband_onset_eV": null, "reflectance_percent": {"450 nm": 47, "550 nm": 52, "633 nm": 52, "650 nm": 52}, "permittivity_at_633_nm": {"ε1": 8.7, "ε2": 25}, "dip_in_reflectance": {"wavelength_nm": 450, "reflectance_percent": 47}, "interband_ε2": {"0.5 eV": 45, "0.75 eV": 24, "1 eV": 20, "1.25 eV": 18, "1.5 eV": 18, "2 eV": 24, "3 eV": 19, "5 eV": 11}, "colour_CIELAB": {"L*": 77, "a*": 0, "b*": 4, "C*": 4}, "sunlight_absorbed_by_an_opaque_piece_percent": 47, "daylight_through_a_10_nm_film_percent": 21, "width_of_hyperbolic_range_eV": 0.0, "absorption_of_a_small_sphere_in_water_um2_per_um3": {"400 to 700 nm": 11, "700 to 1350 nm": 5.5}, "mean_interband_ε2_from_800_to_2500_nm": 23}, "ground_state": {"method": "r²SCAN", "program": "dft", "energy_above_hull_meV_per_atom": 0, "magnetic_order": "none"}, "notes_on_the_results": {"notes": ["The free electrons' plasma energy is 3.78 eV (4.3 across c and 2.4 along c). The plasmon is given for light polarised across c, where the crystal conducts best. That polarisation's ε₁ first rises through zero at 1.12 eV, but with an ε₂ of 14 that is too damped to count as a plasmon. The lowest zero that is sharp, or has little loss, is the plasmon at 19.95 eV.", "Up to 8 eV, the mean ε₂ of the transitions between bands has a local peak of 25 at 2.0 eV. For light polarised across c, the ε₂ of the transitions between bands is already over 1 at 0.3 eV, the lowest energy that is looked at, so no onset is given. A clear window, in which it stays under 1 just above the plasmon, is looked for only where the plasmon lies under 5 eV.", "At 633 nm, by axis, ε is 8.0 + 29i across c and 10 + 15i along c. Depending on the polarisation, it reflects 56% across c and 44% along c, a contrast of 12 points.", "Between 0.5 and 5 eV, a small sphere of it in water absorbs with its most prominent peak at 1.12 eV, where its cross-section for each volume is 6.4 μm² per μm³ and ε is −0.23 + 14i for the polarisation that absorbs most. By 5 eV that cross-section has risen further, to 47. The sphere's plasmon needs ε₁ near −3.5 and a small ε₂.", "From 3.67 eV to 4.35 eV, ε₁ is negative for one polarisation and positive for another, and that is the widest of several such stretches. But to count as hyperbolic it has to be larger in size than ε₂ in both, and no such range is 0.05 eV wide. Within that stretch it comes nearest at 3.96 eV, where ε is −1.1 + 12i across c and 3.2 + 14i along c."]}, "run_times": {"this_property": ["r²SCAN single point with independent-particle optics (12 atoms, 400 k-points, 100-point k-mesh for the optics, 158 bands, k·p interpolation between the k-points): 1.8 min on 4 vCPUs (AMD EPYC)."]}}